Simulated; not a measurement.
{"formula": "Ag5In2Cl12", "space_group": "C2/m", "property": "plasma frequency and Fermi velocity", "method": {"name": "r²SCAN+rVV10", "program": "The DFT code and BoltzTraP2 26.3.1", "known_error": "In our tests on 28 metals, its plasma frequencies missed the measured ones by 13% in the median and were mostly too high, most of all in the magnets Fe and FeSn, at 1.7 and 2.6 times the measured."}, "notes": ["BoltzTraP2 interpolated the bands from 396 irreducible k-points. The sums over the Fermi surface are at 300 K, without spin–orbit coupling. The plasma frequency is Drude's, unscreened. All electrons are taken to have one mean free path λ, which isn't calculated. Correlations that make electrons heavier are left out."], "caution": "Some of these results are doubtful; see the notes after them.", "values": {"plasma_frequency_eV": 1.34, "rms_fermi_velocity_1e5_m_per_s": 4.32, "resistivity_times_mean_free_path_1e-16_ohm_m2": 118, "lowest_plasma_frequency_eV": 0.03, "highest_plasma_frequency_eV": 2.32, "resistivity_times_mean_free_path_along_best_axis_1e-16_ohm_m2": 39.5, "resistivity_times_mean_free_path_along_worst_axis_1e-16_ohm_m2": null}, "structure": {"cell": {"a": 13.661, "b": 7.36, "c": 9.22, "beta": 104.07}, "sites": [["Ag", "2a", 0, 0, 0], ["Ag", "4i", 0.2767, 0, 0.7997], ["Ag", "4i", 0.2923, 0, 0.1254], ["In", "4h", 0, 0.2506, 0.5], ["Cl", "4i", 0.0419, 0, 0.3331], ["Cl", "4i", 0.4623, 0, 0.6745], ["Cl", "8j", 0.13, 0.2437, 0.0262], ["Cl", "8j", 0.1795, 0.2612, 0.6388]], "relaxed_in": "r²SCAN+rVV10", "starting_structure": "a calculated one from the Alexandria database"}, "ground_state": {"method": "r²SCAN+rVV10", "program": "dft", "energy_above_hull_meV_per_atom": 29, "magnetic_order": "none"}, "notes_on_the_results": {"notes": ["The plasma frequency is 2.32 eV along b, 0.18 along a and 0.03 normal to the ab plane, with a root mean square of 1.34. On their own k-mesh, these sums have 0.087 states per eV and atom at the Fermi level.", "The resistivity times λ is 39.5 × 10⁻¹⁶ Ω m² along b, 7000 along a and over 100000 normal to the ab plane, with a harmonic mean of 118. A product of over 999 isn't given as a value, since it is only rough, and the k-mesh's noise can make it far too low.", "A plasma frequency under 0.2 eV may be mostly the k-mesh's noise.", "Its free electrons move almost only along one direction. Such a metal often opens a gap by a Peierls distortion, which needs a larger cell or less symmetry than the relaxation allows.", "The remaining notes are on the crystal's structure and ground state.", "By the formula's charges, there are holes on its Ag or its anions, which r²SCAN+rVV10 may spread too far. So the real crystal may have moments or a gap, as most other salts with such holes do in our calculations."]}, "run_times": {"this_property": ["r²SCAN+rVV10 single point with band energies, 5 runs (19 atoms, 120 k-points): from 24 s (bands at 58 k-points) to 65 s (bands at 396 k-points) on 16 vCPUs (Intel Xeon), summing to 4.0 min.", "BoltzTraP2, band interpolation and Boltzmann transport, 3 runs (19 atoms, 2 bands): from 1 s (58 irreducible k-points) to 2 s (396 irreducible k-points) on 4 vCPUs (Intel Xeon), summing to 5 s.", "Together these used 64 vCPU-minutes."]}}